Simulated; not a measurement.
{"formula": "Sr6In2Ga", "space_group": "Fmmm", "property": "relaxed structure and formation energy", "method": {"name": "r²SCAN", "program": "dft", "known_error": "On layered and molecular crystals in our tests, it missed measured formation enthalpies by 0.09 eV per atom on average, and without dispersion forces made volumes 4% too large. Its competing phases and elements may have used any of our builds. Put on one zero, their energies agreed within 0.13 meV per atom in nine of ten, but about one magnetic run in fifty ended in another state."}, "notes": ["A learned potential took the relaxation's first steps, and DFT finished it. No distortion of lower symmetry was looked for, except any that an order of spins or orbitals brings, so the crystal may be unstable against one.", "The hull is built from a list of measured and predicted phases of these elements, in the same method. Most of those were relaxed by a learned potential and then loosely by DFT, which in a few left the potential's cell as it was.", "The states at the Fermi level are averaged over about 0.1 eV.", "A label such as Sr1 counts that element's sites, in the structure's order.", "The formation energy is relative to fcc Sr (ferromagnetic in r²SCAN, unlike the real metal; the moments lower that metal by about 8 meV per Sr atom), tetragonal In and α-Ga.", "Our list of phases has no other structure of this formula, so none was compared."], "caution": "Some of these results are doubtful; see the notes after them.", "structure": {"cell": {"a": 5.72, "b": 14.574, "c": 17.175}, "sites": [["Sr", "8h", 0, 0.372, 0], ["Sr", "16m", 0, 0.1336, 0.1621], ["In", "8i", 0, 0, 0.3291], ["Ga", "4a", 0, 0, 0]], "relaxed_in": "r²SCAN", "before_relaxation": {"source": "a calculated one from the Alexandria database", "space_group": "Fmmm", "cell": {"a": 5.758, "b": 14.367, "c": 17.309}, "sites": [["Sr", "8h", 0, 0.3694, 0], ["Sr", "16m", 0, 0.1357, 0.1623], ["In", "8i", 0, 0, 0.3296], ["Ga", "4a", 0, 0, 0]]}}, "values": {"formation_energy_eV_per_atom": -0.354, "energy_above_hull_meV_per_atom": 62, "cohesive_energy_eV_per_atom": 2.4, "band_gap_eV": 0.0, "states_at_fermi_level_per_eV_per_atom": 0.74, "unenhanced_sommerfeld_coefficient_mJ_per_K2_per_mol_of_atoms": 1.75, "density_g_per_cm3": 3.83, "volume_Å3_per_atom": 39.77, "magnetic_order": "none", "dimensions_of_bonding": 2, "is_polar": false, "nearest_neighbours_Å": {"Sr–Ga": 3.4, "Sr–In": 3.46}, "neighbours": {"Sr1": "2 Ga at 3.41 Å, 2 In at 3.48 Å and 5 Sr (1 at 3.73 and 4 at 3.99 Å)", "Sr2": "1 Ga at 3.40 Å, 3 In (2 at 3.46 and 1 at 3.47 Å) and 5 Sr (1 at 3.89, 2 at 3.99 and 2 at 4.16 Å)", "In": "8 Sr (4 at 3.46, 2 at 3.47 and 2 at 3.48 Å)", "Ga": "8 Sr (4 at 3.40 and 4 at 3.41 Å) [cube]"}, "shortest_distances_of_other_pairs_Å": {"In–In": 3.95}, "lowest_mixture_of_other_formulas": [{"formula": "Sr28In11", "space_group": "Imm2", "share_of_atoms": 0.7, "formation_energy_eV_per_atom": -0.388, "structure_is_from": "the Materials Project"}, {"formula": "Sr8Ga7", "space_group": "P2_13", "share_of_atoms": 0.238, "formation_energy_eV_per_atom": -0.481, "structure_is_from": "the Materials Project"}, {"formula": "Sr3In2", "space_group": "C2/c", "share_of_atoms": 0.062, "formation_energy_eV_per_atom": -0.484, "structure_is_by_analogy": true}], "energy_above_that_mixture_meV_per_atom": 62}, "notes_on_the_results": {"notes": ["The strongest bonds, judged by their lengths, form layers, and the shortest contact between those is Sr–Sr at 4.44 Å.", "No moments survive from a start with parallel spins. The first, coarse run had moments, which died in the relaxation.", "The Sr–Sr contact of 4.44 Å isn't counted as a bond, but is at most 5% longer than the bonds in Sr metal, so the crystal's bonding may well be three-dimensional after all."]}, "run_times": {"relaxation_and_ground_state": ["The learned potential PET-MAD, first guess at the structure, which DFT may not use (9 atoms): 12 s on 4 vCPUs (AMD EPYC).", "r²SCAN single point, 3 runs (9 atoms): from 11 s (96 k-points, light settings) to 39 s (96 k-points, spin-polarised, light settings) on 4 vCPUs, summing to 83 s.", "r²SCAN relaxation, 3 runs (9 atoms): from 15 s (324 k-points, 3 steps) to 56 s (160 k-points, spin-polarised, 5 steps) on 16 vCPUs (AMD EPYC), summing to 1.9 min.", "r²SCAN single point with band energies (9 atoms, 160 k-points, bands at 121 k-points): 16 s on 16 vCPUs (AMD EPYC).", "Together these used 42 vCPU-minutes."]}}